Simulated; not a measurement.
{"formula": "ScZr2In", "space_group": "I4/mmm", "property": "electric field gradients and quadrupole couplings", "method": {"name": "r²SCAN", "program": "dft", "known_error": "In our tests on 74 crystals, none a known magnet or with a U, 83 quadrupole couplings lay typically 10% from the measured ones, but small ones can be far off, and in four salts with nearly degenerate d orbitals Fe's Mössbauer splittings were mostly 1.6 to 3 times too large."}, "notes": ["The gradients are for atoms at rest. Vzz is the tensor's principal value of largest size. A coupling is the size of eQVzz/h, for the isotope's tabulated quadrupole moment Q (Stone, IAEA, INDC(NDS)-0833, 2021).", "Spin–orbit coupling is left out, which can move the gradients at and beside In. In our tests it moved some heavy elements' by next to nothing, and Bi's in Bi₂Se₃ by over half.", "The gradients are those of the magnetic state, whose order, uneven filling of the orbitals or slight distortion can give a site a gradient or an asymmetry that the structure's symmetry forbids. Where it makes a site's atoms differ, the largest is given. An NQR line leaves out the hyperfine field of that order, which would split it."], "caution": "Some of these results are doubtful; see the notes after them.", "structure": {"cell": {"a": 4.367, "c": 9.447}, "sites": [["Sc", "2a", 0, 0, 0], ["Zr", "4d", 0, 0.5, 0.25], ["In", "2b", 0, 0, 0.5]], "relaxed_in": "r²SCAN", "starting_structure": "a calculated one from the Alexandria database"}, "values": {"sites": {"Sc": {"Vzz_1e21_V_per_m2": -2.83, "asymmetry": 0.0, "isotope": "45Sc", "quadrupole_coupling_size_MHz": 15.1, "highest_NQR_line_MHz": 3.23}, "Zr": {"Vzz_1e21_V_per_m2": 1.33, "asymmetry": 0.0, "isotope": "91Zr", "quadrupole_coupling_size_MHz": 5.68, "highest_NQR_line_MHz": 1.7}, "In": {"Vzz_1e21_V_per_m2": 1.84, "asymmetry": 0.0, "Vzz_axis": "along c", "isotope": "115In", "quadrupole_coupling_size_MHz": 34.4, "highest_NQR_line_MHz": 5.73}}}, "ground_state": {"method": "r²SCAN", "program": "dft", "energy_above_hull_meV_per_atom": 30, "magnetic_order": "antiferromagnetic"}, "notes_on_the_results": {"notes": ["By Löwdin's projections, In's p orbital along the axis of Vzz holds 0.90 electrons, and the two across it 0.94 each on average. These counts move charge from anions to cations, so they compare only between sites with like neighbours, and to about 0.03 electron. In our tests an imbalance of under 0.2 electron followed the gradient poorly.", "At Sc and Zr, a coarser mesh of k-points may change the gradient by up to a quarter, or by 0.04 × 10²¹ V/m² where it is small.", "The remaining notes are on the crystal's structure and ground state.", "DFT often gives a metal weak moments that the real one lacks, so this one's may not be real."]}, "run_times": {"this_property": ["r²SCAN single point with electric field gradients, 2 runs (8 atoms, spin-polarised): 25 s (1,024 k-points) and 28 s (2,028 k-points) on 16 vCPUs (AMD EPYC).", "r²SCAN single point (8 atoms, 1,600 k-points, spin-polarised): 71 s on 16 vCPUs (AMD EPYC).", "Together these used 33 vCPU-minutes."]}}